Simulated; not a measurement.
{"formula": "Ba4Ta2O9", "space_group": "P6_3/m", "property": "large polarons", "method": {"name": "r²SCAN, by Fröhlich's model and Feynman's solution of it, from the band masses, the Born charges and the vibrations at Γ", "program": "dft", "known_error": "In our tests on six simple semiconductors and halides, the electrons' coupling lay within 20% of the value that follows from measurements in five (listed by Devreese, arXiv:cond-mat/0004497) and was half of it in CuCl (whose measured phonon we took from memory), and holes, edges of d or f bands and compounds of Pb, Bi or Po weren't tested."}, "notes": ["Spin–orbit coupling is left out. Where the edge is made of the p, d or f levels of Ta, it can change a mass severalfold, and the other values change with the mass.", "Masses are in electron masses, at the polar phonons' energy from each band edge, and α is the Fröhlich coupling. The model leaves out short-range forces, which can trap a carrier whatever its α.", "The remaining notes are on the crystal's structure and ground state.", "In a wide-gap oxide of Ti, V, Nb, Ta, Mo or W, the gap in r²SCAN is typically 0 to 15% below the measured edge of absorption, by our tests."], "values": {"electron_frohlich_coupling": 3.83, "electron_polaron_binding_meV": 201, "electron_polaron_mass_m_e": 2.6, "hole_frohlich_coupling": null, "hole_polaron_binding_meV": null, "hole_polaron_mass_m_e": null, "mean_longitudinal_polar_phonon_meV": 50}, "structure": {"cell": {"a": 6.095, "c": 16.527}, "sites": [["Ba", "2a", 0, 0, 0.25], ["Ba", "2b", 0, 0, 0], ["Ba", "4f", "1/3", "2/3", 0.1336], ["Ta", "4f", "1/3", "2/3", 0.6596], ["O", "6h", 0.4738, 0.046, 0.25], ["O", "12i", 0.109, 0.3562, 0.6084]], "relaxed_in": "r²SCAN", "starting_structure": "a calculated one from the Materials Project"}, "ground_state": {"method": "r²SCAN", "program": "dft", "energy_above_hull_meV_per_atom": 0, "magnetic_order": "none"}, "notes_on_the_results": {"notes": ["ε∞ is 3.63 and ε₀ is 17.0, and 1/ε∞ − 1/ε₀, as a mean over directions, is 0.216. The longitudinal polar modes that screen most lie between 19 and 91 meV. One mean stands for them only roughly.", "Electrons, at M: the conductivity mass is 0.98, and α uses ⟨√m⟩² = 1.0. Summed over the polar modes, α is 3.83, and with a mean phonon of 50 meV the length √(ħ/2mω) is 8.6 Å. The polaron is bound by 201 meV, and its mass is 2.6. By direction and band, the masses run from about 0.63 to 2.1 or more, so one mass stands for them only roughly. Another valley, 0.05 eV further from the gap, is left out.", "Holes, at M: the conductivity mass is 3.4, and α uses ⟨√m⟩² = 4.8. Summed over the polar modes, α is 8.19, and with a mean phonon of 50 meV the length √(ħ/2mω) is 4.0 Å. The polaron is bound by 499 meV, and its mass is 810. With the band's anisotropy, the coupling is taken to add to the polaron's mass as α = 11.57 would in a round band. By direction and band, the masses run from about 1.9 to 23 or more, so one mass stands for them only roughly. The polaron's binding and mass are unsure, since so strongly coupled a carrier may well trap itself and hop, which a large polaron's model doesn't describe. None of these numbers for the holes counts as a value, since in r²SCAN another valley, or a flat stretch of the band, lies within 0.05 eV of their edge, and the model leaves that out."]}, "run_times": {"this_property": ["r²SCAN DFPT Γ-point phonons, permittivity and Born charges with their ground state (30 atoms, 32 k-points): 23 min on 16 vCPUs (Intel Xeon).", "r²SCAN single point with band energies (30 atoms, 32 k-points, bands at 91 k-points): 23 s on 16 vCPUs (AMD EPYC).", "r²SCAN single point with band energies, 3 runs (30 atoms, 32 k-points, bands at 3 k-points): 24 to 28 s each on 4 vCPUs (Intel Xeon), summing to 78 s.", "Together these used 6.3 vCPU-hours."]}}